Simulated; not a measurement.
{"formula": "C18H13NO", "space_group": "C2/c", "property": "effective masses", "method": {"name": "r²SCAN+rVV10 without spin–orbit coupling or phonons, as the bare bands' conductivity masses, averaged over each edge's carriers at 300 K", "program": "The DFT code and BoltzTraP2 26.3.1"}, "notes": ["A carrier's mass is the harmonic mean over directions.", "The distance to the next band is the least at one k-point, among the states within 0.1 eV of the edge.", "A density-of-states mass gives the effective density of states at 300 K, and can lie under the conductivity mass where a band isn't parabolic.", "Values are capped at 50 mₑ. A heavier mass is only rough, and the interpolation's noise can make it far too light.", "Coordinates of k are in the reciprocal axes of the conventional cell.", "The remaining notes are on the crystal's structure and ground state.", "In a crystal of molecules, the gap in r²SCAN+rVV10 was typically 35 to 45% narrower than by G₀W₀ in our tests."], "values": {"electron_mass_mₑ": 3.1, "electron_masses_by_direction_mₑ": {"along c": 2.4, "normal to the bc plane": 2.9, "along b": 5.1}, "electron_density_of_states_mass_mₑ": 4.0, "effective_density_of_conduction_states_at_300_K_per_cm3": 2e+20, "conduction_bottom_at": "near k = (0.63, 0, −0.62)", "distance_to_the_next_conduction_band_eV": 0.05, "hole_mass_mₑ": 43, "hole_masses_by_direction_mₑ": {"at 4° from c": 20, "at 4° from the normal to the bc plane": "over 50", "along b": "over 50"}, "hole_density_of_states_mass_mₑ": 17, "effective_density_of_valence_states_at_300_K_per_cm3": 1.8e+21, "valence_top_at": "near k = (0.33, 0, 0)", "distance_to_the_next_valence_band_eV": 0.0}, "structure": {"cell": {"a": 14.212, "b": 10.575, "c": 10.217, "beta": 127.08}, "sites": [["C", "4e", 0, 0.0812, 0.25], ["C", "4e", 0, 0.8183, 0.25], ["C", "8f", 0.067, 0.4841, 0.218], ["C", "8f", 0.0683, 0.3833, 0.717], ["C", "8f", 0.0673, 0.0152, 0.3976], ["C", "8f", 0.068, 0.1163, 0.898], ["C", "8f", 0.1321, 0.4148, 0.1839], ["C", "8f", 0.1371, 0.3233, 0.6801], ["C", "8f", 0.1997, 0.4757, 0.1455], ["C", "8f", 0.2017, 0.6067, 0.1437], ["H", "4e", 0, 0.1838, 0.25], ["H", "8f", 0.1207, 0.0652, 0.5135], ["H", "8f", 0.1214, 0.1679, 1.0126], ["H", "8f", 0.1269, 0.3126, 0.1846], ["H", "8f", 0.1382, 0.2211, 0.6776], ["H", "8f", 0.2487, 0.4212, 0.1151], ["H", "8f", 0.2524, 0.3447, 0.6116], ["O", "4e", 0, 0.4174, 0.25], ["N", "4e", 0, 0.6832, 0.25]], "relaxed_in": "r²SCAN+rVV10", "starting_structure": "a measured one from the Crystallography Open Database"}, "ground_state": {"method": "r²SCAN+rVV10", "program": "dft", "energy_above_hull_meV_per_atom": 206, "magnetic_order": "none"}, "notes_on_the_results": {"notes": ["Holes, whose edge lies at a point near k = (0.33, 0, 0): 20.4 mₑ at 4° from c, 60 at 4° from the normal to the bc plane and 270 along b, with a harmonic mean of 43.3. Their density-of-states mass, with all bands and valleys, is 17.5 mₑ. At the edge's own wavevector, the next band lies 0.07 eV lower. Among the states within 0.1 eV of the edge, that vertical distance falls to zero.", "The remaining notes are on the crystal's structure and ground state.", "Its volume ends 6% smaller than in the measured structure from which it began. The calculation leaves out thermal and zero-point expansion."], "on_the_method": {"known_error": "We have no test on crystals of molecules or on bands as narrow as its electrons' and holes', whose masses depend strongly on the functional, and whose real carriers often hop as small polarons."}}, "run_times": {"this_property": ["r²SCAN+rVV10 single point with band energies, 6 runs (66 atoms, 18 k-points): from 8 s (bands at 2 k-points) to 52 s (bands at 320 k-points) on 16 vCPUs (AMD EPYC), summing to 3.0 min.", "BoltzTraP2, band interpolation and Boltzmann transport (66 atoms, 7 bands, 310 irreducible k-points): 4 s on 4 vCPUs (AMD EPYC).", "Together these used 49 vCPU-minutes."]}}